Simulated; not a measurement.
{"formula": "NdDyH2I4", "space_group": "P-6m2", "property": "band gap", "method": {"name": "HSE06, without phonons or spin–orbit coupling, but for the values that name the coupling", "program": "our DFT code", "known_error": "In our tests on six semiconductors with 4f electrons in the core, HSE06's gap was narrower than the measured one, mostly an edge of absorption, by 0.35 eV on average and by up to 0.6."}, "notes": ["HSE06's band edges were sought on its k-mesh, at points where the ground state's bands lie at or near their edges, and where its own levels pointed to a narrower gap. So a place that symmetry doesn't fix is usually taken from those bands, and is only rough.", "Real 4f levels can lie within the gap, and absorb light below it.", "Coordinates of k are in the reciprocal axes of the conventional cell.", "The remaining notes are on the crystal's structure and ground state.", "Nd and Dy are calculated as trivalent, with their 4f electrons held in the core, so those moments and levels are left out. Their PAW files are pslibrary's, regenerated with an added f projector that was set by agreement with VASP.", "The ground state's values with spin–orbit coupling are our DFT code's without it, plus the changes that VASP finds in r²SCAN, since our DFT code can't add it with our PAW files that hold 4f electrons in the core."], "caution": "The crystal's structure or ground state is in some doubt; see the notes after the results.", "structure": {"cell": {"a": 4.042, "c": 15.484}, "sites": [["Nd", "1a", 0, 0, 0], ["Dy", "1b", 0, 0, 0.5], ["H", "1c", "1/3", "2/3", 0], ["H", "1f", "2/3", "1/3", 0.5], ["I", "2h", "1/3", "2/3", 0.3656], ["I", "2i", "2/3", "1/3", 0.1412]], "relaxed_in": "r²SCAN+rVV10", "starting_structure": "a calculated one from the Open Quantum Materials Database"}, "values": {"band_gap_eV": 3.54, "gap_type": "indirect", "valence_top_at": "Γ", "conduction_bottom_at": "near k = (0.14, 0.11, 0)", "least_direct_gap_eV": 3.77, "least_direct_gap_at": "near k = (0.1, 0, 0)", "band_gap_with_spin_orbit_eV": 3.4, "least_direct_gap_with_spin_orbit_eV": 3.65}, "ground_state": {"method": "r²SCAN+rVV10", "program": "our DFT code", "energy_above_hull_meV_per_atom": 6, "band_gap_eV": 3.09, "band_gap_with_spin_orbit_eV": 2.95, "magnetic_order_without_4f_moments": "none"}, "notes_on_the_results": {"notes": ["The gap with spin–orbit coupling is HSE06's, less the 0.14 eV that the coupling takes from the gap in VASP's r²SCAN on this structure. That is only an estimate, and may be too wide, since VASP's band edges weren't searched for. The least direct gap with it is estimated in the same way. The coupling can't be added in our DFT code, since our PAW files with 4f electrons in the core are only scalar-relativistic.", "The remaining notes are on the crystal's structure and ground state.", "The ground state's band edges weren't searched for again with spin–orbit coupling, so its gap with that may be too wide."]}, "run_times": {"this_property": ["Our DFT code, HSE06 single point with band energies (8 atoms, 50 k-points, bands at 3 k-points): 92 s on 16 vCPUs (Intel Xeon)."]}}